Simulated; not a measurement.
{"formula": "LaV2O6(IO3)", "space_group": "Pbcm", "property": "point defect", "of": {"defect": "Si on V's site", "site": ["V", "4c", 0.4726, 0.25, 0]}, "method": {"name": "r²SCAN supercell at one k-point, searched from several starting structures in PBEsol, relaxed in VASP, given its energies by single points in our DFT code, corrected for its size, and set against HSE06's band edges", "program": "VASP 6.6.1 for the supercells' structures, with our DFT code for their energies, our DFT code for the band edges and the permittivity, and pydefect 0.10.1 for the correction", "known_error": "Twenty-four acceptors' levels were 0.26 eV from measured ones on average, and mostly too deep, and localised holes were up to 0.8 eV too deep; formation energies were 0.5 eV off for Schottky and Frenkel pairs, nearly all in halides, and a like calculation of neutral oxygen vacancies was 0.8 eV off. All those tests but the oxygen vacancies' had VASP's energies for the supercells, and not our DFT code's. The cells weren't relaxed again in our DFT code, which would usually change the energies only slightly. A capture's relaxation and emission peak are more sensitive to that."}, "notes": ["Only the nearest neighbours are listed, so longer bonds may be left out. In such a compound of V, HSE06's gap may be too wide as well as too narrow, and the levels' depths err with it. The edges' error also passes into the formation energies of charged states, and of those with a shallow or localised carrier.", "The remaining notes are on the crystal's structure and ground state.", "In our tests on thirteen oxides of pentavalent V, the gap in r²SCAN was from 13% narrower than the measured one to 30% wider, and more often wider."], "caution": "Some of these results are doubtful; see the notes after them.", "values": {"host_band_gap_eV": 3.95, "stable_charges": [0, -1], "further_charges_may_be_stable": true, "transition_levels": [{"charges": "0/-1", "above_valence_band_eV": 1.39, "below_conduction_band_eV": 2.56, "kind": "hole localised at the defect"}], "formation_energy_with_fermi_level_at_valence_band_top_eV": {"0": 1.94, "-1": 3.33}, "formation_energy_with_fermi_level_in_mid_gap_eV": 1.36, "growth_for_these_energies": {"chemical_potentials_from_elements_at_0_K_eV": {"Si": -9.06, "V": -8.67}, "in_equilibrium_with": ["solid LaVO₄ from the Materials Project", "solid V₂O₅ from our own calculations", "solid SiO₂ from the Materials Project"]}, "unpaired_electrons": {"0": 1, "-1": 0}, "capture_of_a_carrier": {"charge_before": 0, "captures": "electron", "zero_phonon_line_eV": 2.56, "relaxation_energy_eV": 0.89, "mean_phonon_energy_meV": 62, "huang_rhys_factor": 14.4, "classical_barrier_to_nonradiative_capture_eV": 0.78, "emission_peak_if_radiative_eV": 1.67, "emission_width_at_300_K_eV": 0.61}}, "structure": {"cell": {"a": 7.105, "b": 14.63, "c": 7.285}, "sites": [["La", "4d", 0.1521, 0.0485, 0.25], ["V", "4c", 0.4726, 0.25, 0], ["V", "4d", 0.1789, 0.7711, 0.25], ["I", "4d", 0.2961, 0.4421, 0.25], ["O", "4c", 0.7442, 0.25, 0], ["O", "4d", 0.0095, 0.6951, 0.25], ["O", "4d", 0.0833, 0.8735, 0.25], ["O", "4d", 0.4619, 0.7768, 0.25], ["O", "4d", 0.4773, 0.9953, 0.25], ["O", "8e", 0.1761, 0.5082, 0.0718], ["O", "8e", 0.3404, 0.1591, 0.0416]], "relaxed_in": "r²SCAN", "starting_structure": "a measured one from the Crystallography Open Database"}, "ground_state": {"method": "r²SCAN", "program": "our DFT code", "energy_above_hull_meV_per_atom": 0, "magnetic_order": "none"}, "notes_on_the_results": {"notes": ["Charges from +3 to −1 were calculated, in a supercell of 104 atoms whose images lie 10.2 Å apart. There, at one mean-value k-point, away from Γ, VASP relaxed 17 defect structures with PBEsol, and then, with r²SCAN, the best at each charge that the defect held. A relaxation stops, often at its first step in the second functional, once it is predicted to gain under 4 meV more in the first or 8 meV in the second, and that gain is counted. One that runs out of steps may have up to 50 meV left. The size correction (after Kumagai and Oba) uses a static permittivity of 12 to 22 by axis. Of two sites it is on the one that is lowest at a charge of −1, by 0.68 eV in PBEsol. Its other charges were started only there, and on another site its levels may differ.", "Aligned by the mean electrostatic potential, HSE06's valence-band top lies 0.61 eV below r²SCAN's, and its conduction-band bottom 0.55 eV above r²SCAN's, whose gap is 2.80 eV with the supercell's settings. These values leave out spin–orbit coupling, which hardly changes the ground state's gap. Unless it is said below, a deep level stays put while those edges move, so its depth changes by that edge's shift.", "The formation energies and levels are from single points in our DFT code with r²SCAN, at the same k-point, on the structures that VASP relaxed: the perfect cell's and the defect's at charges of +3, +2, +1, 0 and −1, and also as the trapped hole distorts it. The elements' energies are our DFT code's too, as the chemical potentials are. The structures, the spins, the orbitals that decide which states count and the relaxation that follows a capture are VASP's. So are r²SCAN's own gap and band edges above, and the energy by which the perfect crystal traps a carrier, which therefore compares only roughly with the energies here.", "At the level (0/−1) the hole is localised on a single O (one with 1 I, 1 La and 1 Si neighbours). Its energy is taken from the orbital that it empties, in the distorted cell with that orbital filled, since r²SCAN would spread it out, and moves with the valence-band top from r²SCAN to HSE06. It isn't known whether the defect can turn positive, since no starting structure put a second hole into the first one's distortion.", "At a charge of −1, it has 5 O at 1.63 to 1.90 Å, where V had 5 O at 1.66 to 1.93 Å. At a charge of 0 the defect has the localised hole. 57% of its orbital is on one O, with 10% on one I and 8% on another O nearby. The first O's bond to Si, of 1.63 Å, lengthens by 0.04 Å, its bond to I, of 2.40 Å, lengthens by 0.02 Å, and its bond to La, of 2.54 Å, lengthens by 0.34 Å.", "By these energies the crystal can't form from I₂ and O₂ at 1000 K and 1 bar (−1.06 eV for I and −1.10 eV for O), so the growth that needs the least of those gases is taken, whether or not it is the best.", "At a charge of 0 the defect can capture an electron from the conduction-band bottom, which frees 2.56 eV. The atoms then move, by 3.4 amu^½ Å in mass-weighted distance, and give 0.89 eV to phonons, so the emission peaks at 1.67 eV. Of that relaxation, 0.28 eV is the correction for the cell's size, mostly for the ions' polarisation beyond it. The motion and its forces are only those within the cell. By the forces that set off that motion, the phonons' mean energy is 62 meV, and so the Huang–Rhys factor is 14. That makes the band 0.55 eV wide at half its height in the cold, and 0.61 eV at 300 K. The two states' parabolas cross 0.78 eV up, which is the classical barrier to capture without light. Any error in HSE06's gap passes into these energies. Stiff modes rule the phonons' mean energy, so the Huang–Rhys factor is a lower bound. The electron is taken from its band's edge, though by this method it first traps itself in this crystal, by 0.63 eV, which would lower the zero-phonon line by as much. In our tests in GaN, this method's emission peaks were 0.15 to 0.9 eV too low.", "At a charge of +1, r²SCAN's own state would be stable. It is left out, since this method can't put a further hole's energy on the same footing as the trapped first one's, so the defect may well turn positive.", "These further numbers aren't settled. States at a charge of +3, +2 and +1 aren't counted, since this method can't put a further, loosely held hole on the same footing as the trapped first one. If they are counted, then by r²SCAN's own states, at +3, +2, +1, 0 and −1, without the trapped one, (+3/+2) lies 0.70 eV above the valence-band top, (+2/+1) lies 0.88 eV above the valence-band top and (+1/0) lies 1.12 eV above the valence-band top.", "By this method a hole also traps itself in the perfect crystal, by 0.57 eV, so no more than the rest of its depth binds it to the defect.", "With the Fermi level less than 0.62 eV below the conduction-band bottom its energy is below zero, so it would form until it had pushed the Fermi level back."]}, "run_times": {"this_property": ["Our DFT code, r²SCAN single point (52 atoms, 18 k-points): 28 s on 4 vCPUs (AMD EPYC).", "Our DFT code, HSE06 single point with band energies (52 atoms, 18 k-points, bands at 1 k-point): 7.7 min on 32 vCPUs (AMD EPYC).", "Our DFT code, r²SCAN single point with band energies (52 atoms, 24 k-points, bands at 4 k-points): 16 s on 16 vCPUs (AMD EPYC).", "Our DFT code, r²SCAN DFPT Γ-point phonons, permittivity and Born charges with their ground state (52 atoms, 24 k-points, further k-points of its own for the field's response): 6.4 min on 16 vCPUs (AMD EPYC).", "pydefect, finite-size charge corrections, 28 runs: 2 to 7 s each on 4 vCPUs, summing to 88 s.", "Our DFT code, r²SCAN single point, 7 runs (104 atoms, 1 k-point): from 61 s to 3.4 min (spin-polarised, charged cell) on 4 vCPUs (Intel Xeon), summing to 14 min.", "Our DFT code, r²SCAN single point with band energies (52 atoms, 24 k-points, bands at 12 k-points): 3.2 min on 4 vCPUs (Intel Xeon).", "Its runs, timed or not, include those on the perfect crystal, and any on an element, but not those behind its hull of competing phases."]}}